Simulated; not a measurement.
{"reaction": "Mg(OEt)2 + H2O → Mg(OH)(OEt) + EtOH", "what": "Exchange of OEt in diethoxomagnesium with H2O, in the gas", "ligands": {"OEt": "ethoxo", "OH": "hydroxo"}, "about": "Each species is calculated as one uncharged molecule in vacuum, in its lowest form found, whatever its form in a real solid, liquid or vapour. Molecules are chosen to fill series, and some have never been made.", "series": ["Exchange of OEt in M(OEt)2 with H2O, in the gas", "Exchange of X in MgX2 with H2O, in the gas"], "method": {"program": "The DFT code, in Gaussian basis sets, with all electrons and scalar relativity (X2C).", "structures": "Shapes, conformers and spins were searched with the learned potential OrbMol-v2. The lowest few of each spin were then relaxed in PBE0-D3(BJ), which also gave the harmonic vibrations. That used x2c-TZVPPall on C and H, and the energies' basis on other atoms.", "energies": "Single points on those structures, each with a search for lower electronic states, in x2c-TZVPPall (quadruple zeta from K on) with added diffuse functions, and with no counterpoise correction. Open shells are unrestricted, and so is a singlet where that lowers it. Each species has the spin that is lowest in ωB97M-V, which is the main method. ωB97M(2) is a double hybrid.", "CCSD(T)": "On restricted Hartree–Fock orbitals, in x2c-TZVPPall, plus MP2's change on going to x2c-QZVPPall with added diffuse functions. Hf to Hg instead have cc-pwCVTZ-PP and cc-pwCVQZ-PP, with core potentials. The valence is correlated, with any shells just under it, and the rest is frozen. It isn't extrapolated to a complete basis.", "thermal_terms": "An ideal gas at 1 bar, of rigid rotors with PBE0-D3(BJ)'s unscaled harmonic vibrations. The entropy of modes under about 100 cm⁻¹ is damped by Grimme's formula. Only one conformer counts, so entropies and free energies of floppy molecules are rough. All the methods share these terms, and the spin–orbit shift.", "charges_and_bond_orders": "Intrinsic charges and spin populations come from the DFT code's own form of intrinsic atomic orbitals, and bond orders are Wiberg–Mayer indices in similar orbitals.", "spin_orbit_coupling": "Only degenerate radicals' first-order lowering is counted, from their PBE0 orbitals, or for a free atom from the DFT code's built-in PBE atom."}, "check_against_measurements": "This reaction counts as unchecked, as the check had too few cases like it. On 30 measured exchange enthalpies (nearly all the mean, per ligand, of replacing all of a centre's halides, methyls or hydrides with HF or water), ωB97M-V is off by a mean of 5 kJ/mol (11%), and passes the marks that were set beforehand.", "check_of_the_search": "Of 139 random reactions that were searched again, with 2.5 times the effort and other random starts, 0 of 263 species and 2 of 32 saddles came out over 4 kJ/mol lower. The largest fall in a barrier was 41 kJ/mol (13%). The reaction enthalpies moved by a mean of 0.1 kJ/mol (0.04%). That leaves out 1 whose repeat hadn't ended.", "products_less_reactants": {"enthalpy_at_298_K_kJ_per_mol": {"ωB97M-V": -0.3, "PBE0-D3(BJ)": 1.9, "r²SCAN-D4": 1.2, "ωB97M(2)": 0.3, "CCSD(T)": 3.1}, "agreement": "The 5 values leave its sign open, as at least one is within 4 kJ/mol of zero. They span 3 kJ/mol.", "its_parts_kJ_per_mol": {"ωB97M-V electronic energy": -0.1, "spin–orbit shift": 0.0, "PBE0-D3(BJ) zero-point energy": 1.9, "heating to 298 K": -2.0}, "PBE0-D3(BJ)_entropy_at_298_K_J_per_mol_K": 27, "ωB97M-V_Gibbs_energy_at_1_bar_kJ_per_mol": {"298 K": -8, "500 K": -16, "700 K": -24}, "D3(BJ)_dispersion's_part_of_PBE0's_value_kJ_per_mol": 2.0}, "barrier": {"path": "One step, in the reactant's spin, in which one molecule of the co-reactant binds to the centre, and passes a hydrogen to the leaving ligand's donor atom. No other mechanism was searched, and one may be faster. Any complex of the two reactants isn't calculated here. Where a Lewis acid meets a base such as NH3 or H2O, the barrier from their complex can be higher by 100 kJ/mol or more.", "search": "It's the lowest found in 40 tries with the learned potential OrbMol-v2, refined in PBE0-D3(BJ). Only the potential's own saddle, which lies close by, was followed downhill to both sides.", "check_against_measurements": "This kind of step is unchecked, as the check had no such case. A check on 9 measured activation energies (of β-hydride elimination from alkyls of B, Al and Ga, and of the decay of SiH4, Si2H6 and GeH4) missed its marks, as only 5 gave a saddle in PBE0. With ωB97M-V added for such saddles, 9 of the same cases give one, and ωB97M-V is off by a mean of 10 kJ/mol (6.3%), and most on Si2H6, whose saddle lies under its products. Its changes between like molecules are 83% off, and too few are clear for a verdict.", "notes": ["The saddle lies below the separate reactants, which first bind to each other.", "In enthalpy the saddle lies below the separate products, so parting those takes more than this barrier."], "from_the_separate_reactants_to_the_saddle_without_tunnelling": {"enthalpy_at_298_K_kJ_per_mol": {"ωB97M-V": -79.3, "PBE0-D3(BJ)": -87.8, "r²SCAN-D4": -92.7, "ωB97M(2)": -78.5, "CCSD(T)": -78.8}, "agreement": "The 5 values agree on its sign. They span 14 kJ/mol, or 18% of ωB97M-V's.", "its_parts_kJ_per_mol": {"ωB97M-V electronic energy": -73.3, "spin–orbit shift": 0.0, "PBE0-D3(BJ) zero-point energy": -0.4, "heating to 298 K": -5.5}, "PBE0-D3(BJ)_entropy_at_298_K_J_per_mol_K": -148, "ωB97M-V_Gibbs_energy_at_1_bar_kJ_per_mol": {"298 K": -35, "500 K": -5, "700 K": 25}, "D3(BJ)_dispersion's_part_of_PBE0's_value_kJ_per_mol": -6.6}, "saddle_in_PBE0-D3(BJ)": {"imaginary_wavenumber_cm⁻¹": 792, "breaking": [{"bond": "O–H", "length_Å": 1.193, "order": 0.45}, {"bond": "Mg–O", "length_Å": 1.934, "order": 0.17}], "forming": [{"bond": "O–H", "length_Å": 1.235, "order": 0.41}, {"bond": "Mg–O", "length_Å": 1.963, "order": 0.17}], "moving_hydrogen's_intrinsic_charge_e": 0.36, "centre's_intrinsic_charge_e": 1.72, "atoms_Å": "Mg 0.000 0.000 0.000; C 2.705 -2.733 0.037; C 1.195 -2.892 0.040; O 0.538 -1.685 0.004; H 3.031 -2.209 -0.865; H 3.029 -2.151 0.903; H 3.206 -3.704 0.068; H 0.903 -3.462 0.937; H 0.904 -3.514 -0.821; C -3.061 1.073 1.635; C -2.855 1.387 0.168; O -1.543 1.139 -0.255; H -2.397 1.676 2.258; H -4.090 1.278 1.937; H -2.857 0.017 1.835; H -3.104 2.437 -0.026; H -3.539 0.785 -0.440; O 0.576 1.857 0.269; H -0.587 1.876 0.007; H 1.140 2.477 -0.186"}}, "rates": {"method": "Transition-state theory for this one path, with no tunnelling or recrossing, for a free precursor molecule in 100 Pa of the co-reactant. It's capped where the step or its reverse would outrun the collisions of hard spheres 5 Å across. Where the two bind by over about 90 kJ/mol, most of the precursor can be held as their complex, and reacts more slowly than this. It's the forward rate alone, in the high-pressure limit, so a small molecule at a reactor's pressure can be far slower, and a surface far faster. The rates aren't checked against measurements, and an error of 10 kJ/mol changes one 8-fold at 300 °C. The methods share their entropies, whose error can be tenfold too, and isn't in the spread.", "200 °C": "In every method it's at the cap that the reactants' meeting sets, 10^7.0 per s, so the energies don't limit it.", "300 °C": "In every method it's at the cap that the reactants' meeting sets, 10^6.9 per s, so the energies don't limit it.", "400 °C": "In every method it's at the cap that the reactants' meeting sets, 10^6.9 per s, so the energies don't limit it."}, "species": [{"species": "Mg(OEt)2", "name": "diethoxomagnesium", "formula": "C4H10MgO2", "spin": "singlet", "starts_relaxed": {"by the learned potential": 32, "by DFT, until clearly higher": 2}, "in_PBE0-D3(BJ)": {"bonds_to_the_centre": [{"ligand": "OEt", "count": 2, "distances_Å": {"Mg–O": 1.758}, "bond_order": 0.31, "relaxed_force_constant_N_per_m": 351, "ligand's_intrinsic_charge_e": -0.88}], "angles_degrees": {"O–Mg–O": [179]}, "centre's_charge_e": {"intrinsic": 1.75, "Bader": 1.77}, "dipole_moment_D": 0.02, "highest_filled_level_eV": -7.03, "orbital_gap_eV": 5.98, "zero_point_energy_kJ_per_mol": 366.2, "entropy_at_298_K_J_per_mol_K": 426, "strongest_harmonic_infrared_bands_[cm⁻¹,km/mol]": [[155, 87], [1283, 877], [2964, 230], [2984, 101], [3114, 166]], "atoms_Å": "Mg 0.000 0.000 0.000; C 3.511 -1.673 -0.051; C 2.131 -2.285 -0.201; O 1.129 -1.343 -0.119; H 3.688 -0.933 -0.834; H 3.605 -1.175 0.917; H 4.289 -2.437 -0.119; H 1.996 -3.054 0.575; H 2.079 -2.813 -1.166; C -3.287 1.802 1.065; C -2.107 2.303 0.256; O -1.131 1.342 0.102; H -2.965 1.495 2.063; H -4.048 2.579 1.174; H -3.748 0.940 0.576; H -1.689 3.193 0.750; H -2.467 2.641 -0.728"}}, {"species": "H2O", "name": "water", "formula": "H2O", "smiles": "O", "spin": "singlet"}, {"species": "Mg(OH)(OEt)", "name": "ethoxo(hydroxo)magnesium", "formula": "C2H6MgO2", "spin": "singlet", "starts_relaxed": {"by the learned potential": 32, "by DFT, until clearly higher": 1}, "in_PBE0-D3(BJ)": {"bonds_to_the_centre": [{"ligand": "OH", "count": 1, "distances_Å": {"Mg–O": 1.774}, "bond_order": 0.33, "relaxed_force_constant_N_per_m": 203, "ligand's_intrinsic_charge_e": -0.87}, {"ligand": "OEt", "count": 1, "distances_Å": {"Mg–O": 1.759}, "bond_order": 0.31, "relaxed_force_constant_N_per_m": 352, "ligand's_intrinsic_charge_e": -0.88}], "angles_degrees": {"O–Mg–O": [178]}, "centre's_charge_e": {"intrinsic": 1.75, "Bader": 1.77}, "dipole_moment_D": 0.74, "highest_filled_level_eV": -7.08, "orbital_gap_eV": 5.95, "zero_point_energy_kJ_per_mol": 214.3, "entropy_at_298_K_J_per_mol_K": 372, "strongest_harmonic_infrared_bands_[cm⁻¹,km/mol]": [[207, 131], [831, 86], [1279, 400], [2965, 111], [3114, 82]], "atoms_Å": "Mg 0.000 0.000 0.000; O -0.931 1.077 -1.059; H -0.951 1.643 -1.819; C 0.398 -2.641 2.836; C 1.444 -1.939 1.992; O 0.885 -1.066 1.084; H 0.864 -3.329 3.547; H -0.191 -1.913 3.399; H -0.283 -3.214 2.202; H 2.047 -2.697 1.469; H 2.138 -1.403 2.657"}}, {"species": "EtOH", "name": "ethanol", "formula": "C2H6O", "smiles": "CCO", "spin": "singlet"}], "run_times": ["search over shapes, conformers and spins, with the learned potential OrbMol-v2, 4 runs (3 to 17 atoms): 13 to 81 s each on 4 vCPUs (AMD EPYC).", "PBE0-D3(BJ) relaxations and vibrations, in the DFT code (17 atoms): 130 s on 8 vCPUs (AMD EPYC).", "single points in four functionals, with PBE0's charges and bond orders, in the DFT code, 2 runs (17 to 20 atoms): 72 to 93 s each on 8 vCPUs (AMD EPYC).", "PBE0-D3(BJ) relaxations and vibrations, in the DFT code, 3 runs (3 to 11 atoms): 7 to 91 s each on 4 vCPUs (AMD EPYC).", "single points in four functionals, with PBE0's charges and bond orders, in the DFT code, 3 runs (3 to 11 atoms): 13 to 106 s each on 4 vCPUs (AMD EPYC, Intel Xeon).", "CCSD(T) in a triple-zeta basis, and MP2 in a quadruple-zeta one, in the DFT code, 2 runs (17 to 20 atoms): 198 to 612 s each on 16 vCPUs (AMD EPYC, Intel Xeon).", "CCSD(T) in a triple-zeta basis, and MP2 in a quadruple-zeta one, in the DFT code (3 atoms): 3 s on 4 vCPUs (AMD EPYC).", "CCSD(T) in a triple-zeta basis, and MP2 in a quadruple-zeta one, in the DFT code, 2 runs (9 to 11 atoms): 7 to 50 s each on 8 vCPUs (AMD EPYC).", "search for the saddle point, with the learned potential OrbMol-v2 (20 atoms): 443 s on 4 vCPUs (AMD EPYC).", "PBE0-D3(BJ) saddle search and vibrations, in the DFT code (20 atoms): 129 s on 8 vCPUs (AMD EPYC)."]}